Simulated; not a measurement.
{"formula": "Sr5Ag2O8", "space_group": "I4/mmm", "property": "lattice thermal conductivity", "of": {"temperature_K": 300}, "method": {"name": "the phonons' Boltzmann equation with three-phonon, four-phonon and isotope scattering, and wave-like tunnelling between branches, on forces from r²SCAN", "program": "The DFT code, phono3py 4.13 and FourPhonon 1.3, with our own scripts for the force constants", "known_error": "In our test of r²SCAN near 300 K on 44 crystals that are bonded in three dimensions, it lay typically 13% above single crystals' measured values and 50% above polycrystals', and one in ten was off by a factor of 2."}, "notes": ["The crystal is taken as perfectly ordered, and any mixing of its elements on one kind of site, as in a solid solution, would usually lower the conductivity, and greatly if their masses differ widely.", "The conductivity is a mean over directions, for the perfect lattice as it is at 0 K, whether or not that survives to this temperature.", "The force constants were fitted to the forces in 70 randomly displaced supercells, with Born charges found by perturbation theory with r²SCAN.", "The strongest bonds set the cubic forces' share, which says little of a loosely held atom.", "The carriers' medians are weighted by the heat that each mode carries, and that of the free path needn't be the product of the other two. These medians follow whichever modes still carry the heat, so more scattering can raise them.", "Branches are counted from the lowest at each wavevector.", "The phonons' mesh has 686 wavevectors, and a listed mode's share of the heat is that of all its equivalent wavevectors together. The modes nearest Γ also stand for the longer waves that the mesh misses, so their shares, and those of the lowest frequencies, depend on the mesh.", "Tunnelling between branches is in the conductivity, and is left out of the shares of the heat and of the medians.", "An element's sites are numbered in the order in which the structure lists them.", "Wavevectors q are in the reciprocal axes of the conventional cell.", "The remaining notes are on the crystal's structure and ground state.", "In our tests on oxides and fluorides of Cu or Ag that is beyond divalent, the gap in r²SCAN was typically 45 to 65% narrower than HSE06's, which may itself be too wide."], "structure": {"cell": {"a": 8.317, "c": 6.498}, "sites": [["Ag", "4d", 0, 0.5, 0.25], ["Sr", "2a", 0, 0, 0], ["Sr", "8h", 0.2772, 0.2772, 0], ["O", "16n", 0, 0.2573, 0.238]], "relaxed_in": "r²SCAN", "starting_structure": "a calculated one, made by putting other elements into a structure from the Materials Project or the Crystallography Open Database and relaxing it with the learned potential PET-OMat"}, "values": {"conductivity_W_per_m_K": 4.5, "conductivity_by_axis_W_per_m_K": {"a": 4.3, "b": 4.3, "c": 5.0}, "isotopically_pure_conductivity_W_per_m_K": 4.5, "conductivity_in_100_nm_grains_W_per_m_K": 3.3, "conductivity_by_axis_within_one_100_nm_grain_W_per_m_K": {"a": 3.1, "b": 3.1, "c": 3.7}, "frequency_below_which_heat_is_carried_in_100_nm_grains_cm-1": {"50%": 82, "90%": 386}, "percent_of_heat_by_the_lowest_three_branches_in_100_nm_grains": 49, "lattice_thermal_diffusivity_mm2_per_s": 1.9, "isochoric_heat_capacity_MJ_per_m3_K": 2.36, "heat_carriers": {"median_free_path_nm": 17, "median_speed_km_per_s": 3.0, "median_lifetime_ps": 5.8, "percent_of_heat_capacity_that_carries_half_the_heat": 1.1}, "frequency_below_which_heat_is_carried_cm-1": {"50%": 54, "90%": 301}, "percent_of_heat_by_frequency_cm-1": {"0 to 50": 45, "50 to 100": 23, "100 to 150": 12, "150 to 200": 5, "200 to 250": 3, "250 to 300": 2, "300 to 350": 2, "350 to 400": 1, "400 to 450": 1, "450 to 500": 2, "over 500": 4}, "percent_of_heat_by_branch": {"1": 16, "2": 28, "3": 19, "4": 2, "5": 2, "6": 2, "7 to 45": 31}, "modes_that_carry_the_most_heat": [{"branch": 2, "at": "q = (1/7, 0, 0)", "equivalent_wavevectors": 4, "frequency_cm-1": 22, "speed_km_per_s": 3.7, "lifetime_ps": 110, "percent_of_heat": 6.5}, {"branch": 2, "at": "q = (1/7, 1/7, 1/7)", "equivalent_wavevectors": 8, "frequency_cm-1": 41, "speed_km_per_s": 3.8, "lifetime_ps": 39, "percent_of_heat": 4.2}, {"branch": 3, "at": "q = (0, 0, 1/7)", "equivalent_wavevectors": 2, "frequency_cm-1": 42, "speed_km_per_s": 5.5, "lifetime_ps": 45, "percent_of_heat": 4.0}, {"branch": 3, "at": "q = (1/7, 0, 1/7)", "equivalent_wavevectors": 8, "frequency_cm-1": 46, "speed_km_per_s": 5.0, "lifetime_ps": 16, "percent_of_heat": 3.6}, {"branch": 3, "at": "q = (1/7, 0, 0)", "equivalent_wavevectors": 4, "frequency_cm-1": 30, "speed_km_per_s": 5.1, "lifetime_ps": 28, "percent_of_heat": 3.1}, {"branch": 2, "at": "q = (1/7, 0, 1/7)", "equivalent_wavevectors": 8, "frequency_cm-1": 30, "speed_km_per_s": 3.6, "lifetime_ps": 26, "percent_of_heat": 3.1}, {"branch": 3, "at": "q = (1/7, 1/7, 0)", "equivalent_wavevectors": 4, "frequency_cm-1": 50, "speed_km_per_s": 5.8, "lifetime_ps": 22, "percent_of_heat": 2.8}, {"branch": 2, "at": "q = (2/7, 1/7, 1/7)", "equivalent_wavevectors": 16, "frequency_cm-1": 47, "speed_km_per_s": 3.9, "lifetime_ps": 13, "percent_of_heat": 2.5}], "heat_capacity_weighted_anharmonic_linewidth_percent_of_frequency": 2.8, "cubic_forces_at_classical_thermal_displacements_percent_of_harmonic": 18, "four_phonon_percent_of_heat_carrying_phonons_scattering": 9, "tunnelling_percent_of_conductivity": 9}, "ground_state": {"method": "r²SCAN", "program": "dft", "energy_above_hull_meV_per_atom": 0, "magnetic_order": "none"}, "notes_on_the_results": {"notes": ["The conductivity would be 10% higher without four-phonon scattering, and 1% lower in the relaxation-time approximation.", "Our own correction for the longest sound waves, which phono3py's mesh samples poorly, gives 11% of the conductivity.", "The grains' walls are taken to scatter every phonon. The conductivity in grains includes 0.43 W/(m K) of tunnelling, which was calculated again with the walls' scattering added to the modes' widths. The values by axis within one grain include tunnelling.", "Tunnelling isn't calculated again for the mean values without four-phonon scattering and with one isotope of each element, but is held at 0.42 W/(m K).", "By the fitted force constants, the lowest optical mode at Γ is 80 cm⁻¹, moving the atoms mostly along c, with 94% of its kinetic energy on Sr (94% on Sr2); and the lowest mode of the waves that double the cell, at q = (1/2, 1/2, 0), is 44 cm⁻¹, moving the atoms mostly perpendicular to c, with 44% of its kinetic energy on Sr (44% on Sr2), 36% on Ag and 19% on O. A mode can be low because its atoms are heavy, so these shares needn't show which atom is held most loosely.", "A separate calculation of its harmonic spectrum, by frozen waves, found no imaginary mode at its own wavevectors."]}, "run_times": {"this_property": ["Drawing of randomly displaced supercells: 1 s on 4 vCPUs (AMD EPYC).", "r²SCAN single point, 72 runs: from 12 s (45 atoms, 12 k-points) to 37 s (75 atoms, 18 k-points) on 16 vCPUs, summing to 20 min.", "r²SCAN single point, 2 runs (45 atoms, 9 k-points): 25 to 27 s each on 4 vCPUs (AMD EPYC).", "r²SCAN DFPT permittivity and Born charges with their ground state (15 atoms, 96 k-points, further k-points of its own for the field's response): 23 s on 16 vCPUs (AMD EPYC).", "phono3py and FourPhonon, phonon Boltzmann transport with three-phonon scattering and randomly sampled four-phonon processes, after a fit of force constants to given forces (15 atoms, 686 three-phonon q-points): 10 min on 16 vCPUs (Intel Xeon).", "Together these used 8.2 vCPU-hours."]}}